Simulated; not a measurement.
{"formula": "BiInSe3", "space_group": "Cmc2_1", "property": "infrared spectrum", "method": {"name": "r²SCAN+rVV10, from the harmonic vibrations at Γ and the Born charges, with the response to a field in r²SCAN", "program": "dft", "known_error": "In our tests of r²SCAN on 200 measured infrared and Raman lines of 41 crystals, half of the frequencies were within 1.6% and nine in ten within 7%, soft ones worst, but no intensity was compared with a measurement."}, "notes": ["By symmetry, the optical modes are 5A2, seen in Raman spectra alone; and 9A1 + 4B1 + 9B2, seen in both Raman and infrared spectra.", "Only a few kinds of bond are examined in naming a mode's motion, so it may also stretch others.", "The lines are at their harmonic, transverse frequencies. Stability away from Γ wasn't calculated. Intensities are areas, averaged over directions and for a mole of the formula as it's written. A relative one has the largest as 100, and is null where symmetry forbids the line. Brackets give the direction of the field that is absorbed. Only the main shares of the kinetic energy are given.", "r²SCAN can greatly overstate the polar distortion of a salt of Pb or Bi, and the frequencies and the static permittivity may then be well off.", "The values leave out spin–orbit coupling.", "The remaining notes are on the crystal's structure and ground state.", "Without spin–orbit coupling, the gap in r²SCAN+rVV10 of a compound of Pb, Bi or Po can be far wider than the real one, as it is in PbTe and Bi₂Te₃.", "With spin–orbit coupling a gap in r²SCAN+rVV10 is usually too narrow, so it needn't be nearer the real one than the gap without."], "caution": "Some of these results are doubtful; see the notes after them.", "structure": {"cell": {"a": 3.973, "b": 20.005, "c": 7.055}, "sites": [["Bi", "4a", 0, 0.1527, 0], ["In", "4a", 0, 0.3497, 0.0138], ["Se", "4a", 0, 0.0824, 0.3436], ["Se", "4a", 0, 0.2397, 0.6437], ["Se", "4a", 0, 0.4256, 0.3335]], "relaxed_in": "r²SCAN+rVV10", "starting_structure": "a calculated one from the Alexandria database"}, "values": {"infrared_active_lines": 22, "strongest_line_cm-1": 140, "its_intensity_km_per_mol": 298, "total_intensity_km_per_mol": 1434, "highest_polar_longitudinal_frequency_cm-1": 203, "lines": [{"frequency_cm-1": 16, "symmetry": "B2 (∥ b)", "relative_intensity": 0, "raman_active": true, "kinetic_energy": "In 37%, Bi 32%, Se 31%"}, {"frequency_cm-1": 24, "symmetry": "A1 (∥ c)", "relative_intensity": 3, "raman_active": true, "kinetic_energy": "Se 40%, In 38%, Bi 22%"}, {"frequency_cm-1": 37, "symmetry": "A2", "relative_intensity": null, "raman_active": true, "kinetic_energy": "Bi 46%, Se 31%, In 23%"}, {"frequency_cm-1": 49, "symmetry": "A2", "relative_intensity": null, "raman_active": true, "kinetic_energy": "Bi 35%, In 33%, Se 32%"}, {"frequency_cm-1": 61, "symmetry": "B1 (∥ a)", "relative_intensity": 0, "raman_active": true, "kinetic_energy": "Bi 35%, In 34%, Se 32%"}, {"frequency_cm-1": 62, "symmetry": "B2 (∥ b)", "relative_intensity": 0, "raman_active": true, "kinetic_energy": "In 41%, Bi 40%, Se 19%"}, {"frequency_cm-1": 69, "symmetry": "A1 (∥ c)", "relative_intensity": 4, "raman_active": true, "kinetic_energy": "Bi 54%, Se 42%"}, {"frequency_cm-1": 83, "symmetry": "A1 (∥ c)", "relative_intensity": 0, "raman_active": true, "kinetic_energy": "Se 40%, In 31%, Bi 29%"}, {"frequency_cm-1": 85, "symmetry": "B2 (∥ b)", "relative_intensity": 0, "raman_active": true, "kinetic_energy": "Se 48%, Bi 38%"}, {"frequency_cm-1": 89, "symmetry": "B1 (∥ a)", "relative_intensity": 87, "raman_active": true, "kinetic_energy": "Se 84%, Bi 15%", "motion": "stretches Bi–Se and In–Se"}, {"frequency_cm-1": 100, "symmetry": "A2", "relative_intensity": null, "raman_active": true, "kinetic_energy": "Se 92%", "motion": "stretches Bi–Se and In–Se"}, {"frequency_cm-1": 102, "symmetry": "A1 (∥ c)", "relative_intensity": 89, "raman_active": true, "kinetic_energy": "Se 67%, In 22%", "motion": "stretches Bi–Se"}, {"frequency_cm-1": 127, "symmetry": "B2 (∥ b)", "relative_intensity": 0, "raman_active": true, "kinetic_energy": "Se 82%", "motion": "stretches Bi–Se"}, {"frequency_cm-1": 131, "symmetry": "A1 (∥ c)", "relative_intensity": 74, "raman_active": true, "kinetic_energy": "Se 73%, In 20%", "motion": "stretches Bi–Se and In–Se"}, {"frequency_cm-1": 140, "symmetry": "B1 (∥ a)", "relative_intensity": 100, "raman_active": true, "kinetic_energy": "Se 80%", "motion": "stretches Bi–Se"}, {"frequency_cm-1": 142, "symmetry": "A2", "relative_intensity": null, "raman_active": true, "kinetic_energy": "Se 84%", "motion": "stretches Bi–Se"}, {"frequency_cm-1": 144, "symmetry": "B2 (∥ b)", "relative_intensity": 0, "raman_active": true, "kinetic_energy": "Se 78%", "motion": "stretches In–Se and Bi–Se"}, {"frequency_cm-1": 150, "symmetry": "A1 (∥ c)", "relative_intensity": 31, "raman_active": true, "kinetic_energy": "Se 91%", "motion": "stretches Bi–Se"}, {"frequency_cm-1": 155, "symmetry": "B2 (∥ b)", "relative_intensity": 19, "raman_active": true, "kinetic_energy": "Se 96%", "motion": "stretches Bi–Se and In–Se"}, {"frequency_cm-1": 158, "symmetry": "A2", "relative_intensity": null, "raman_active": true, "kinetic_energy": "Se 61%, In 37%", "motion": "stretches In–Se"}, {"frequency_cm-1": 159, "symmetry": "B1 (∥ a)", "relative_intensity": 37, "raman_active": true, "kinetic_energy": "Se 62%, In 37%", "motion": "stretches In–Se"}, {"frequency_cm-1": 161, "symmetry": "A1 (∥ c)", "relative_intensity": 1, "raman_active": true, "kinetic_energy": "Se 82%", "motion": "stretches In–Se and Bi–Se"}, {"frequency_cm-1": 162, "symmetry": "B2 (∥ b)", "relative_intensity": 0, "raman_active": true, "kinetic_energy": "Se 86%", "motion": "stretches Bi–Se and In–Se"}, {"frequency_cm-1": 176, "symmetry": "A1 (∥ c)", "relative_intensity": 3, "raman_active": true, "kinetic_energy": "Se 63%, In 28%", "motion": "stretches In–Se"}, {"frequency_cm-1": 190, "symmetry": "B2 (∥ b)", "relative_intensity": 23, "raman_active": true, "kinetic_energy": "Se 47%, In 44%", "motion": "stretches In–Se"}, {"frequency_cm-1": 193, "symmetry": "B2 (∥ b)", "relative_intensity": 8, "raman_active": true, "kinetic_energy": "Se 69%, Bi 24%", "motion": "stretches Bi–Se"}, {"frequency_cm-1": 203, "symmetry": "A1 (∥ c)", "relative_intensity": 0, "raman_active": true, "kinetic_energy": "Se 59%, Bi 21%, In 20%", "motion": "stretches Bi–Se"}]}, "ground_state": {"method": "r²SCAN+rVV10", "program": "dft", "energy_above_hull_meV_per_atom": 24, "magnetic_order": "none"}, "notes_on_the_results": {"notes": ["The second strongest line, at 102 cm⁻¹, is 89% as strong as the strongest, so a small error could make them change places.", "The Born charges, as means over directions and each element's atoms, are 4.11 for Bi, 3.44 for In and −2.52 for Se. A line's dipole needn't follow from the mean Born charges, since their principal values run from 2.26 to 5.12 for Bi, from 1.86 to 4.32 for In and from −3.72 to −0.75 for Se.", "The lowest vibration at Γ, at 16 cm⁻¹, is too near zero to tell whether the crystal would distort.", "In this method a strain lowers the structure's energy, so it is mechanically unstable, and these values are for it undistorted.", "The remaining notes are on the crystal's structure and ground state.", "Another structure of this formula, one built by analogy in space group P2_1/m, lies 22 meV per atom below the crystal."]}, "run_times": {"this_property": ["r²SCAN+rVV10 finite-difference Γ-point phonons with their ground state (10 atoms, 60 k-points): 75 s on 16 vCPUs (AMD EPYC).", "r²SCAN DFPT permittivity and Born charges with their ground state (10 atoms, 60 k-points, 270-point k-mesh for the density and further k-points of its own for the field's response): 86 s on 16 vCPUs (AMD EPYC).", "Together these used 43 vCPU-minutes."]}}